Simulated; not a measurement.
{"formula": "CuC10N3H9Cl2", "space_group": "C2", "property": "magnetic ground state among collinear orders", "method": {"name": "r²SCAN+rVV10", "program": "dft", "known_error": "On insulators without a U in our tests, it told rightly whether a magnet has a net moment or is an antiferromagnet in 124 of 135, missed measured ordered moments by 0.4 μB on average, and gave an order to 9 of 22 that really have none. Its competing phases and elements may have used any of our builds. Put on one zero, their energies agreed within 0.13 meV per atom in nine of ten, but about one magnetic run in fifty ended in another state."}, "notes": ["The moments are spins alone, and a site's is that within a sphere whose radius is about 0.4 of its atom's shortest bond.", "A label such as N2 counts that element's sites, in the structure's order.", "r²SCAN binds monovalent Cu in halides too weakly against divalent Cu and the metal, by 0.3 to 0.5 eV for each Cu atom in our tests against measurement. So it makes the real CuCl, CuBr and CuI unstable, and halides with less Cu too stable.", "Without a U, the gap in r²SCAN+rVV10 of a compound with moments on an open d shell can be several times too narrow."], "caution": "Some of these results are doubtful; see the notes after them.", "structure": {"cell": {"a": 14.042, "b": 7.662, "c": 4.98, "beta": 94.01}, "sites": [["Cu", "2a", 0, 0.0024, 0], ["C", "4c", 0.0589, 0.6546, 0.2012], ["C", "4c", 0.1048, 0.541, 0.39], ["C", "4c", 0.1292, 0.893, 0.423], ["C", "4c", 0.1633, 0.6093, 0.5971], ["C", "4c", 0.1759, 0.7895, 0.6155], ["N", "2a", 0, 0.5821, 0], ["N", "4c", 0.0715, 0.8283, 0.2184], ["H", "2a", 0, 0.449, 0], ["H", "4c", 0.0926, 0.4019, 0.3704], ["H", "4c", 0.1358, 0.0336, 0.4285], ["H", "4c", 0.1978, 0.523, 0.7462], ["H", "4c", 0.2205, 0.8487, 0.7763], ["Cl", "4c", 0.1169, 0.1944, 0.9356]], "relaxed_in": "r²SCAN+rVV10", "starting_structure": "a measured one from the Crystallography Open Database"}, "values": {"magnetic_order": "ferromagnetic", "kind_of_order_is_decided_in_this_method": false, "net_moment_μB_per_formula_unit": 1.0, "magnetisation_T": 0.044, "site_moments_μB": {"Cu": 0.6, "N2": 0.06, "Cl": 0.07}, "list_of_orders": [{"order": "spins opposed in all of the Cu–Cu pairs at 4.98 Å, all at 7.66 Å and half at 8.00 Å", "energy_meV_per_magnetic_atom": -0.3}, {"order": "spins opposed in all of the Cu–Cu pairs at 4.98 Å, none at 7.66 Å and all at 8.00 Å", "energy_meV_per_magnetic_atom": -0.3}, {"order": "spins opposed in all of the Cu–Cu pairs at 4.98 Å, none at 7.66 Å and none at 8.00 Å", "energy_meV_per_magnetic_atom": -0.3}, {"order": "parallel spins", "energy_meV_per_magnetic_atom": 0}]}, "ground_state": {"method": "r²SCAN+rVV10", "program": "dft", "energy_above_hull_meV_per_atom": 228}, "notes_on_the_results": {"notes": ["By their coarse meshes of k-points, the list's energies can be several meV off.", "The lowest orders that were compared lie within 1 meV per magnetic atom of each other, so in this method the crystal would order only below about 10 K, if at all, unless other pairs of spins couple more strongly.", "Its volume ends 6% smaller than in the measured structure from which it began. The calculation leaves out thermal and zero-point expansion.", "The magnetic order is undecided, since the lowest states are too close to rank with confidence. One of them has opposed spins and no net moment, and the values are for another.", "No state is clearly lower than this one, of those found from seven collinear starts. The list's distances and energies, per Cu, are from rougher runs with fewer k-points, on the structure relaxed from parallel spins. With the full k-points, and relaxed only where that promised a gain, the best other state lies 0.3 meV per Cu lower. That is so slight that parallel spins are shown by convention. The gap depends on the order: in r²SCAN+rVV10 and on the same k-points, another state, with opposed spins and no net moment, has a gap that is 0.06 eV wider. The list leaves out further states, from 0.0 up."]}}